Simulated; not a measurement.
{"formula": "HfN", "space_group": "Fm-3m", "property": "relaxed structure and ground state", "method": {"name": "vdW-DF2", "program": "VASP 6.6.1", "in_general": "The crystal is relaxed with density functional theory in VASP, a plane-wave PAW code, using vdW-DF2, a nonlocal van der Waals functional, with spin. DFT starts from a learned potential's guess (PET-MAD or PET-OMat) where that lies near the starting structure, and from the starting structure too where the guess goes far. A few collinear magnetic orders are tried wherever a moment survives, and the relaxation keeps the starting symmetry unless such an order lowers it. All this is at 0 K, for perfectly ordered crystals, without zero-point energy, spin–orbit coupling or a Hubbard U. VASP gives the energies, forces and stresses, and our own optimiser moves the atoms and the cell, with the stress corrected for the finite cutoff."}, "structure": {"cell": {"a": 4.632}, "sites": [["Hf", "4a", 0, 0, 0], ["N", "4b", 0.5, 0.5, 0.5]], "relaxed_in": "vdW-DF2", "starting_structure": "a measured one from the Crystallography Open Database", "before_relaxation": {"space_group": "Fm-3m", "cell": {"a": 4.518}, "sites": [["Hf", "4a", 0, 0, 0], ["N", "4b", 0.5, 0.5, 0.5]]}}, "values": {"volume_Å3_per_atom": 12.42, "density_g_per_cm3": 12.87, "formation_energy_eV_per_atom": -1.599, "band_gap_eV": 0.0, "magnetic_order": "none"}, "measured": ["Measured at an unlisted temperature: a = 4.518 Å (Rudy, Metallurgical Transactions 1, 1249, 1970; COD 1539063). The relaxed volume is 7.8% larger."], "notes_on_the_results": {"notes": ["Relaxed HfN: space group Fm-3m, 2 atoms in the primitive cell, 12.42 Å³ per atom, 12.87 g/cm³", "Neighbours: Hf has 6 N at 2.32 Å and 12 Hf at 3.28 Å [HfN₆ octahedron]. N has 6 Hf at 2.32 Å.", "Formation energy: −1.599 eV per atom, from hcp Hf (space group P6_3/mmc) and N₂ molecules.", "Magnetism: no moments. No lower state came from starting with parallel spins.", "Band gap (vdW-DF2): none, so it is a metal. The density of states at the Fermi level, averaged over about 0.1 eV, is 0.34 per eV per atom."]}, "run_times": {"this_calculation": ["VASP, vdW-DF2 single point, 3 runs (2 atoms, light settings): from 9 s (12×12×12 k-mesh) to 21 s (12×12×12 k-mesh, spin-polarised) on 16 vCPUs (AMD EPYC), summing to 43 s.", "The learned potential PET-OMat, finite-difference Hessian to precondition DFT's relaxation, 2 runs (2 atoms): 8 to 9 s each on 4 vCPUs (AMD EPYC).", "VASP, vdW-DF2 relaxation, 2 runs (2 atoms, 3 steps): 21 s (12×12×12 k-mesh) and 31 s (16×16×16 k-mesh) on 16 vCPUs (AMD EPYC).", "VASP, vdW-DF2 single point with band energies (2 atoms, 12×12×12 k-mesh, bands at 145 k-points): 21 s on 16 vCPUs (AMD EPYC).", "Together these used 32 vCPU-minutes."]}}